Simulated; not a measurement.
{"title": "NF₃ breaking the last Si–O back bond of (*O)SiF₃, on amorphous SiO₂ with 4.1 F per nm² (after 1 HF), at site 2", "sort": "cleavage of the last back bond", "process": "chemical etching, by neutral molecules or atoms in a vacuum, with no ions, light or solvent", "equation": "(*O)SiF₃ + NF₃(g) → *ONF₂ + SiF₄(g)", "notation": "A star marks an atom that is bound to the rest of the solid, a dot a dangling bond, and (g) one molecule or atom in the gas.", "surface": "amorphous SiO₂ with 4.1 F per nm². The surface had already been through (*O)₂SiF₂ + HF(g) → (*O)SiF₃ + *OH. Each earlier step gave the lowest such product that a search found, whatever its barrier. The values are those of this slab's site 2 alone, and a glass's other sites can differ widely, even with the same formula.", "molecules": ["NF₃, nitrogen trifluoride"], "series": [{"series": "A molecule breaks one of a surface atom's bonds (the proton's relay: none; the surface: amorphous SiO₂ with 4.1 F per nm²; the site: 2; the bond: to *O (a back bond); the atom's end groups: F₃; the atom's bonds to the solid: 1; the earlier steps: 1 × HF)", "what_changes": "the etchant", "here": "NF₃"}, {"series": "A molecule breaks one of a surface atom's bonds (the etchant: NF₃; the proton's relay: none; the atom's end groups: F₃; the atom's bonds to the solid: 1; the earlier steps: 1 × HF; the kind of bond: one to the solid)", "what_changes": "the surface and its site", "here": "amorphous SiO₂ with 4.1 F per nm²; site 2; (*O)SiF₃; bond to *O (a back bond)"}, {"series": "A molecule breaks one of a surface atom's bonds (the etchant: NF₃; the proton's relay: none; the surface: amorphous SiO₂ with 4.1 F per nm²; the site: 2; the atom's end groups at first: F₂; the kind of bond: one to the solid; the earlier steps' gas: HF)", "what_changes": "the number of earlier steps on that atom", "here": "1, (*O)SiF₃, bond to *O (a back bond)"}], "method": {"slab": "The slab was cut from a glass that the learned potential PET-MAD-S 1.6 quenched from the melt, and that r²SCAN+rVV10 relaxed to zero stress. Its lower part is held, and the cut bonds there are capped with H or OH. That potential chose which silanols to condense, and annealed the top, and r²SCAN+rVV10 then chose among several forms. F took the place of every silanol's OH, and one Si bears two. For this record DFT relaxed all but the 34 held atoms of the slab's 97 (Si₂₉H₇O₅₄F₇), in a periodic cell of 12.05 by 12.04 Å at 91° (1.45 nm²) that is 27.5 Å high. The cell's sides and the held atoms' places were set beforehand, with our DFT code, another plane-wave PAW code.", "dft": "Plane-wave PAW DFT in VASP 6.6.1, with a cutoff of 500 eV, the Γ point alone, Gaussian smearing of 0.01 eV and a dipole correction. Each gas is one molecule in a box, at the same cutoff. The PAW datasets are VASP's F_GW_new, H_GW, N_GW_new, O_GW_new and Si, whose projectors are applied in real space on slabs. Structures were converged on r²SCAN+rVV10's own forces, to 0.03 eV/Å unless a doubt says otherwise, by our optimiser, in which a learned potential only chooses the next point. Each energy is then a single point from a fresh start, with its total moment held at a whole number. Where a closed shell on a slab had orbitals that polarise easily, or a narrow gap, a start with opposed moments was tried too, and a triplet if that won, if the gap was narrow or, in r²SCAN+rVV10, if one atom had filled and empty levels close together. A molecule with a small gap was tried at other total moments. Other methods began from r²SCAN+rVV10's moments, and on a slab kept an open shell's total. The lowest state is given, and that search can miss a lower one. The values in HSE06-D3(BJ), rev-vdW-DF2 and RPBE are such single points on r²SCAN+rVV10's structures, and not those methods' own minima or saddles. RPBE has no dispersion term, so can put a state that dispersion binds, as it does a large adsorbed molecule, far too high. Short launches in RPBE start each run, seed its spins, and print the charges of r²SCAN+rVV10's orbitals, which they then hold still. Their energies and forces, of which VASP can warn, aren't used. HSE06's exact exchange is on VASP's coarser grid (PRECFOCK = Fast), which by an estimate puts about 1% of such cases off by 0.02 to 0.05 eV, or over 10% of a small value.", "search": "Paths were searched with the potential PET-MAD (PET-MAD-S 1.6, learned from r²SCAN without spin), with D3(BJ) added. From 1 choice of reacting atoms it relaxed 112 poses with the bonds half made, tried to climb from 16 of them to saddles, and drove the bonds from 10 other starts, and found 10 paths, repeats included. 3 of the lowest paths were then tried in DFT. The record gives one that runs downhill from the gas if there is one, and otherwise the lowest, preferring those without side reactions. Each saddle has a negative curvature in DFT, and was followed down on both sides. A lower path, or another reaction altogether, may exist. Any barrier between the gas and the path's start wasn't searched for in DFT. Beside those counts, a second search from 40 new starts, with another learned potential, offered DFT no further path. Paths that begin after some other reaction were refused. The lowest product was also sought by a second search, from new starts.", "clusters": "A value “on a cluster” is the slab's in HSE06-D3(BJ), plus the named method's less HSE06-D3(BJ)'s on H3F6NOSi2, which is cut from each structure around the reacting atoms, with H on its 3 cut bonds. A gas is its own cluster. Those runs are PySCF's, all-electron and scalar-relativistic (X2C), with density fitting and no counterpoise correction. The functionals are in x2c-TZVPPall with added diffuse functions, and the VV10 and rVV10 terms are evaluated on densities that were converged without them. CCSD(T) is on restricted Hartree–Fock orbitals in x2c-TZVPPall, with a frozen core, and without the empty natural orbitals that MP2 and HSE06 hardly fill. MP2 adds those orbitals and the step to x2c-QZVPPall with diffuse functions, without extrapolating. Whatever the cluster leaves out, such as most of a molecule's binding by dispersion, stays the hybrid's. As a test of the cut, the change from r²SCAN+rVV10 to HSE06-D3(BJ) in the reaction energy differs by 0.06 eV between cluster and slab, or 37% of that value. In six steps of deposition, ωB97M-V's values on a cluster lay a mean 0.07 eV (6%) from its values on the whole slab in our DFT code, mostly binding more, and 0.19 eV (25%) for one adsorption.", "zero_point_terms": "They are harmonic, from the vibrations of 10 atoms at and around the reacting bonds, with all the others held. DFT's are from central differences of 0.03 Å, which soften the turning of an X–H, so that a free H₂'s or HF's reads up to about 200i cm⁻¹. "}, "known_errors": ["Where 17 saddles from the same search were set against experiments, mostly for small molecules on silicon and metals, r²SCAN+rVV10's energy from the gas was off by 0.38 eV on average (70% of their mean size), and too low in 16. Against seven measured activation energies of eliminations from silanes, halodisilanes and germanes in the gas, r²SCAN+rVV10 with zero-point terms was off by 0.18 eV on average (8%), and missed our mark on the changes between like reactions (0.28 eV off, or about 100% of their mean size). On those molecules ωB97M-V (7%) and CCSD(T) (5%) met our marks. The highest step of one atom's removal didn't predict the measured activation energies of eight whole etches of Si and SiO₂, and missed our mark. Three of those, all by halogens or their atoms, had a stage for which no path to a stable product was found, and the other five were off by 0.8 eV on average (about 80%). These checks, and any counts of repeated searches, are from calculations in our DFT code, another code. The quickest 26 of 28 steps that were searched afresh in both codes had the same sort of outcome, though in one a search found only a part of the path. Their r²SCAN+rVV10 barriers and other energies differed by a mean 0.018 eV (under 2%), and by at most 0.05 eV but for two reaction energies (0.13 and 0.28 eV), whose searches probably found different products. The other 2 weren't compared.", "In a random 44 steps with a whole barrier, a harder search from another seed moved that by a mean 0.04 eV (3%), and lowered no highest saddle by over 0.05 eV, but in two it found only a barrier 0.3 or 0.5 eV (5 or 48%) higher. Of eight with a partial or stray path, it lowered one by 1.05 eV (75% of those barriers' mean). Of 11 with no barrier, it gave a saddle in one. ", "Energies are electronic ones, extrapolated to no smearing, with no zero-point, thermal or entropy terms and no spin–orbit coupling. They hold for this slab and coverage, and the slab's size wasn't varied for this case.", "A surface that earlier steps prepared may not be in its lowest form. "], "doubts": ["In this step both of the molecule's halves form new bonds. A step in which one atom is taken and the rest escapes as a radical wasn't searched, and may be easier."], "reacting_bonds": {"mechanism_searched": "The reacting Si atom gains F, and the O atom from which it parts gains NF₂.", "site_and_mechanism": "directly", "bonds_to_form": ["Si72–F99", "O70–N98"], "bonds_to_break": ["F99–N98", "Si72–O70"]}, "outcome": "One saddle was found on the path.", "values": [{"quantity": "barrier", "definition": "The energy of the saddle less that of the path's start.", "eV": {"r²SCAN+rVV10": 1.86, "CCSD(T) on a cluster": null, "HSE06-D3(BJ)": 2.47, "rev-vdW-DF2": 1.81, "RPBE": 2.29, "ωB97M-V on a cluster": null}, "agreement": "The slab's 3 methods with dispersion span 0.66 eV, or 35% of r²SCAN+rVV10's value.", "zero_point_term_to_add_eV": {"r²SCAN+rVV10": -0.03}}, {"quantity": "saddle's energy from the gas", "definition": "The energy of the saddle less that of the reactants apart. It's negative where the saddle lies below the gas's level.", "eV": {"r²SCAN+rVV10": 1.66, "CCSD(T) on a cluster": null, "HSE06-D3(BJ)": 2.35, "rev-vdW-DF2": 1.67, "RPBE": 2.41, "ωB97M-V on a cluster": null}, "agreement": "The slab's 3 methods with dispersion agree on the sign, and span 0.69 eV, or 42% of r²SCAN+rVV10's value. RPBE, without dispersion, has the same sign as r²SCAN+rVV10.", "zero_point_term_to_add_eV": {"r²SCAN+rVV10": -0.01}}, {"quantity": "reverse barrier", "definition": "The energy of the saddle less that of the path's end.", "eV": {"r²SCAN+rVV10": 2.19, "CCSD(T) on a cluster": null, "HSE06-D3(BJ)": 2.74, "rev-vdW-DF2": 2.09, "RPBE": 2.36, "ωB97M-V on a cluster": null}, "agreement": "The slab's 3 methods with dispersion span 0.65 eV, or 30% of r²SCAN+rVV10's value.", "zero_point_term_to_add_eV": {"r²SCAN+rVV10": -0.04}}, {"quantity": "largest rise", "definition": "Each method's own largest rise from one state to a later one, between the reactants and the products, among the states that it calculated. In r²SCAN+rVV10 it's from the path's start to the saddle.", "eV": {"r²SCAN+rVV10": 1.86, "CCSD(T) on a cluster": null, "HSE06-D3(BJ)": 2.47, "rev-vdW-DF2": 1.81, "RPBE": 2.41, "ωB97M-V on a cluster": null}, "agreement": "The slab's 3 methods with dispersion span 0.66 eV, or 35% of r²SCAN+rVV10's value.", "zero_point_term_to_add_eV": {"r²SCAN+rVV10": -0.03}}, {"quantity": "adsorption energy", "definition": "The energy of the path's start less that of the reactants apart. It's negative where the gas binds, before it reacts. Only places near the reacting sites were searched.", "eV": {"r²SCAN+rVV10": -0.21, "CCSD(T) on a cluster": -0.12, "HSE06-D3(BJ)": -0.12, "rev-vdW-DF2": -0.13, "RPBE": 0.12, "ωB97M-V on a cluster": -0.12}, "agreement": "The slab's 3 methods with dispersion agree on the sign, and span 0.09 eV, or 43% of r²SCAN+rVV10's value. RPBE, without dispersion, has the opposite sign to r²SCAN+rVV10.", "zero_point_term_to_add_eV": {"r²SCAN+rVV10": 0.02}}, {"quantity": "reaction energy", "definition": "The energy of the products apart less that of the reactants apart. It's negative where the step releases energy. The surface after was relaxed from this path's end, and may not be in its lowest form.", "eV": {"r²SCAN+rVV10": -0.16, "CCSD(T) on a cluster": -0.17, "HSE06-D3(BJ)": -0.09, "rev-vdW-DF2": -0.19, "RPBE": -0.37, "ωB97M-V on a cluster": -0.11}, "agreement": "The slab's 3 methods with dispersion agree on the sign, and span 0.10 eV, or 62% of r²SCAN+rVV10's value. RPBE, without dispersion, has the same sign as r²SCAN+rVV10.", "zero_point_term_to_add_eV": {"r²SCAN+rVV10": 0.0}}, {"quantity": "reaction energy to the lowest product found", "definition": "The same equation's energy, to the lowest product of a separate search over sites and conformers, which a learned potential proposed and DFT relaxed. No path to that product was calculated. This case's series take this value. Its route or site: directly. In it O70 is bonded to N98 and Si79; N98 is bonded to O70, F100 and F101.", "eV": {"r²SCAN+rVV10": -0.34, "HSE06-D3(BJ)": -0.29, "rev-vdW-DF2": -0.37, "RPBE": -0.51}, "agreement": "The slab's 3 methods with dispersion agree on the sign, and span 0.08 eV, or 24% of r²SCAN+rVV10's value. RPBE, without dispersion, has the same sign as r²SCAN+rVV10."}, {"quantity": "reaction energy before anything leaves", "definition": "The energy of the path's end less that of the reactants apart.", "eV": {"r²SCAN+rVV10": -0.53, "CCSD(T) on a cluster": -0.46, "HSE06-D3(BJ)": -0.38, "rev-vdW-DF2": -0.42, "RPBE": 0.05, "ωB97M-V on a cluster": -0.42}, "agreement": "The slab's 3 methods with dispersion agree on the sign, and span 0.15 eV, or 28% of r²SCAN+rVV10's value. RPBE, without dispersion, has the opposite sign to r²SCAN+rVV10.", "zero_point_term_to_add_eV": {"r²SCAN+rVV10": 0.03}}, {"quantity": "desorption energy of what leaves", "definition": "The energy of the products apart less that of the path's end. It includes the surface's relaxation afterwards, and no barrier to it was searched for. In r²SCAN+rVV10 its surface after the step lies 0.18 eV above the lowest product found, so a better way to the gas may need up to that much less.", "eV": {"r²SCAN+rVV10": 0.38, "CCSD(T) on a cluster": 0.29, "HSE06-D3(BJ)": 0.29, "rev-vdW-DF2": 0.23, "RPBE": -0.42, "ωB97M-V on a cluster": 0.31}, "agreement": "The slab's 3 methods with dispersion agree on the sign, and span 0.15 eV, or 39% of r²SCAN+rVV10's value. RPBE, without dispersion, has the opposite sign to r²SCAN+rVV10.", "zero_point_term_to_add_eV": {"r²SCAN+rVV10": -0.03}}], "rate_constants": {"about": "log₁₀ of rates in s⁻¹ over one saddle at one site, by harmonic transition-state theory. Each takes its method's energies, and r²SCAN+rVV10's quantum vibrations of the atoms that the zero-point terms cover, with those under 50 cm⁻¹ raised to that. The spread is that of the methods with dispersion. It isn't the whole error, since tunnelling, other paths, anharmonic motion and the other atoms' entropy are left out. None is given where a barrier is too low for the theory, or from a molecule that the method binds by under 3kT. They haven't been checked against measurements, and aren't rates of growth or etching.", "tables": [{"of": "From the gas over the saddle. It's for a free site and an ideal gas at 1 Torr, and holds while adsorbed molecules mostly desorb again. None is given where they would mostly fill the site.", "rates": [{"celsius": 25, "log10_per_second": {"r²SCAN+rVV10": -27.2, "HSE06-D3(BJ)": -38.9, "rev-vdW-DF2": -27.4, "RPBE": -39.8}, "spread_in_decades": 11.7}, {"celsius": 250, "log10_per_second": {"r²SCAN+rVV10": -14.8, "HSE06-D3(BJ)": -21.5, "rev-vdW-DF2": -15.0, "RPBE": -22.1}, "spread_in_decades": 6.7}, {"celsius": 600, "log10_per_second": {"r²SCAN+rVV10": -8.1, "HSE06-D3(BJ)": -12.1, "rev-vdW-DF2": -8.2, "RPBE": -12.4}, "spread_in_decades": 4.0}]}, {"of": "From the path's start over the saddle. The molecule can desorb instead, so this doesn't rank gases by how readily they react.", "rates": [{"celsius": 25, "log10_per_second": {"r²SCAN+rVV10": -19.8, "HSE06-D3(BJ)": -30.1, "rev-vdW-DF2": -18.8, "RPBE": null}, "spread_in_decades": 11.3}, {"celsius": 250, "log10_per_second": {"r²SCAN+rVV10": -6.5, "HSE06-D3(BJ)": null, "rev-vdW-DF2": null, "RPBE": null}}]}, {"of": "Backwards from the path's end over the saddle. The molecule can desorb instead, so this doesn't rank gases by how readily they react.", "rates": [{"celsius": 25, "log10_per_second": {"r²SCAN+rVV10": -24.4, "HSE06-D3(BJ)": -33.5, "rev-vdW-DF2": -22.6, "RPBE": null}, "spread_in_decades": 10.9}, {"celsius": 250, "log10_per_second": {"r²SCAN+rVV10": -8.6, "HSE06-D3(BJ)": -13.9, "rev-vdW-DF2": -7.6, "RPBE": null}, "spread_in_decades": 6.3}, {"celsius": 600, "log10_per_second": {"r²SCAN+rVV10": -0.2, "HSE06-D3(BJ)": -3.4, "rev-vdW-DF2": null, "RPBE": null}}]}]}, "notes": ["CCSD(T) on a cluster gave no energy for the saddle. A closed shell or a doublet on the cluster can't stand for the slab's spin.", "ωB97M-V on a cluster gave no energy for the saddle. A closed shell or a doublet on the cluster can't stand for the slab's spin."], "states": {"about": "All of these are r²SCAN+rVV10's, unless a key names another method. An atom's number is its place in the cell, and a bonded neighbour is any atom within about 1.3 times the sum of the covalent radii, which at a saddle can be a mere contact. Energies count from the surface before the step, with any arriving gas far away. An imaginary wavenumber is from DFT's curvature along a direction that the optimiser's model gave, so its size is roughly a lower limit. An atom's moment is that within its Voronoi cell. A slab's gap and edges are those of the whole thin slab at its k-points, surface states and underside included, so they aren't the material's own. Where a molecule has no bound empty level, its LUMO is a state of its box. The dipole is the whole cell's, and is positive where its positive end is on top. Bader's charges are from VASP's smooth valence density, in basins that critic2 found, and in tests lay up to 0.23 e from those of our DFT code (about 6% of Si's, and 10% of H's). ", "in_order": [{"state": "the surface before the step", "is": "a minimum", "lengths_Å": {"Si72–O70": 1.61}, "bonded_neighbours_Å": {"O70": "Si79 1.60, Si72 1.61", "Si72": "F96 1.56, F93 1.57, F92 1.57, O70 1.61"}, "bader_charges_e": {"O70": -1.61, "Si72": 3.28}, "gap_eV": {"r²SCAN+rVV10": 6.46, "HSE06-D3(BJ)": 7.63}, "band_edges_from_the_vacuum_eV": {"r²SCAN+rVV10": {"highest_filled": -8.87, "lowest_empty": -2.41}, "HSE06-D3(BJ)": {"highest_filled": -9.85, "lowest_empty": -2.22}}, "dipole_e_Å": -0.9, "angles_deg": {"Si72–O70–Si79": 138}}, {"state": "the arriving gas", "is": "a molecule of NF₃", "lengths_Å": {"F99–N98": 1.38}, "bonded_neighbours_Å": {"N98": "F101 1.38, F100 1.38, F99 1.38", "F99": "N98 1.38"}, "bader_charges_e": {"N98": 0.9, "F99": -0.3}, "homo_lumo_gap_eV": {"r²SCAN+rVV10": 8.01, "HSE06-D3(BJ)": 9.67}}, {"state": "the path's start", "is": "a minimum", "energy_eV": -0.21, "lengths_Å": {"Si72–F99": 3.86, "O70–N98": 3.69, "F99–N98": 1.39, "Si72–O70": 1.61}, "bonded_neighbours_Å": {"O70": "Si79 1.60, Si72 1.61", "Si72": "F96 1.56, F93 1.57, F92 1.57, O70 1.61", "N98": "F101 1.38, F100 1.38, F99 1.39", "F99": "N98 1.39"}, "bader_charges_e": {"O70": -1.61, "Si72": 3.28, "N98": 0.9, "F99": -0.31, "sum over the atoms from the gas": 0.0}, "gap_eV": {"r²SCAN+rVV10": 6.47, "HSE06-D3(BJ)": 7.64}, "dipole_e_Å": -0.94}, {"state": "the saddle", "is": "a saddle", "energy_eV": 1.66, "lengths_Å": {"Si72–F99": 1.68, "O70–N98": 2.44, "F99–N98": 2.34, "Si72–O70": 1.72}, "angles_deg": {"N98–F99–Si72": 101, "O70–Si72–F99": 87, "F99–N98–O70": 59, "Si72–O70–N98": 96}, "imaginary_wavenumber_per_cm": 201, "bonded_neighbours_Å": {"O70": "Si79 1.61, Si72 1.72", "Si72": "F96 1.59, F93 1.60, F92 1.67, F99 1.68, O70 1.72", "N98": "F100 1.29, F101 1.31", "F99": "Si72 1.68"}, "bader_charges_e": {"O70": -1.42, "Si72": 3.3, "N98": 0.94, "F99": -0.79}, "moments_muB": {"cell": 0.0, "N98": 0.26, "O70": -0.21}, "gap_eV": {"r²SCAN+rVV10": 0.32, "HSE06-D3(BJ)": 1.14}, "dipole_e_Å": -0.64}, {"state": "the path's end", "is": "a minimum", "energy_eV": -0.53, "lengths_Å": {"Si72–F99": 1.56, "O70–N98": 1.38, "F99–N98": 3.95, "Si72–O70": 3.23}, "bonded_neighbours_Å": {"O70": "N98 1.38, Si79 1.65", "Si72": "F96 1.56, F99 1.56, F92 1.57, F93 1.57", "N98": "O70 1.38, F100 1.38, F101 1.42", "F99": "Si72 1.56"}, "bader_charges_e": {"O70": -0.96, "Si72": 3.29, "N98": 0.76, "F99": -0.82}, "gap_eV": {"r²SCAN+rVV10": 6.14, "HSE06-D3(BJ)": 7.29}, "dipole_e_Å": -1.0}, {"state": "the surface after the step", "is": "a minimum", "lengths_Å": {"O70–N98": 1.39}, "bonded_neighbours_Å": {"O70": "N98 1.39, Si79 1.65", "N98": "F100 1.38, F101 1.42, O70 1.39"}, "bader_charges_e": {"O70": -0.95, "N98": 0.76}, "gap_eV": {"r²SCAN+rVV10": 6.01, "HSE06-D3(BJ)": 7.17}, "band_edges_from_the_vacuum_eV": {"r²SCAN+rVV10": {"highest_filled": -8.5, "lowest_empty": -2.49}, "HSE06-D3(BJ)": {"highest_filled": -9.48, "lowest_empty": -2.31}}, "dipole_e_Å": -0.98}, {"state": "the leaving gas", "is": "a molecule of SiF₄", "lengths_Å": {"Si72–F99": 1.56}, "bonded_neighbours_Å": {"Si72": "F96 1.56, F93 1.56, F92 1.56, F99 1.56", "F99": "Si72 1.56"}, "bader_charges_e": {"Si72": 3.3, "F99": -0.82}, "homo_lumo_gap_eV": {"r²SCAN+rVV10": 10.5, "HSE06-D3(BJ)": 11.51}}]}, "structures": {"about": "Positions in Å of the reacting groups and the atoms that hold them, with the vacuum along +z. The minima and saddles are r²SCAN+rVV10's. The slab is periodic in its plane, so two bonded atoms may be printed a cell apart.", "the path's start": "O70 9.92 6.35 15.34; Si72 8.78 7.44 15.65; Si79 11.48 6.32 15.00; F92 8.75 8.49 14.48; F93 9.13 8.21 16.97; F96 7.39 6.78 15.82; N98 10.16 3.17 17.20; F99 9.69 4.34 17.77; F100 9.48 2.21 17.92; F101 11.42 3.08 17.74", "the saddle": "O70 9.82 6.73 15.30; Si72 8.95 8.16 15.69; Si79 11.39 6.46 14.99; F92 9.50 8.72 14.21; F93 9.48 9.47 16.43; F96 7.43 8.06 15.21; N98 8.37 5.20 16.53; F99 8.60 7.44 17.16; F100 7.25 5.54 15.98; F101 8.11 5.06 17.80", "the path's end": "O70 10.00 6.32 15.52; Si72 9.02 9.24 16.46; Si79 11.57 6.28 15.02; F92 9.33 8.89 14.97; F93 9.13 10.79 16.66; F96 7.59 8.74 16.85; N98 9.26 5.15 15.57; F99 10.07 8.56 17.39; F100 8.02 5.65 15.92; F101 9.67 4.54 16.79"}, "notes_on_the_results": {"doubts": ["This is one patch of 1.5 nm² of one glass, whose sites differ from each other and from other patches'. It has strained small rings, and hollows about 5 Å deep. Its highest filled level lies at its back."]}, "run_times": ["search for the lowest product with the learned potential PET-MAD and D3(BJ), 2 runs (97 to 101 atoms): 494 to 598 s each on 16 vCPUs (AMD EPYC).", "relaxations with the learned potential PET-MAD and D3(BJ) (97 atoms): 411 s on 8 vCPUs (AMD EPYC).", "search for the step's paths with the learned potential PET-MAD and D3(BJ) (101 atoms): 2,270 s on 16 vCPUs (Intel Xeon).", "starts for a second search with the learned potential PET-MAD and D3(BJ) (101 atoms): 339 s on 8 vCPUs (AMD EPYC).", "searches for saddles and their ends with a learned potential, and not DFT (101 atoms): 51 s on one shared H100.", "first guesses at the step's saddles with the learned potential PET-MAD and D3(BJ) (101 atoms): 408 s on 16 vCPUs (AMD EPYC).", "relaxations with a learned potential, and not DFT (96 atoms): 38 s on one shared H100.", "checks of the proposed structures with the learned potential PET-MAD and D3(BJ) (101 atoms): 49 s on 8 vCPUs (AMD EPYC).", "single points of a molecule or a capped cluster in HSE06-D3(BJ), ωB97M-V, r²SCAN+rVV10, in a triple-zeta basis, in PySCF, 6 runs (4 to 13 atoms): 16 to 108 s each on 8 vCPUs (AMD EPYC, Intel Xeon).", "CCSD(T) of a molecule or a capped cluster in a triple-zeta basis, with MP2 in a quadruple-zeta one, in PySCF, 4 runs (4 to 9 atoms): 25 to 106 s each on 8 vCPUs (AMD EPYC, Intel Xeon).", "CCSD(T) of a molecule or a capped cluster in a triple-zeta basis, with MP2 in a quadruple-zeta one, in PySCF, 2 runs (13 atoms): 1,170 to 1,182 s each on 16 vCPUs (Intel Xeon)."]}